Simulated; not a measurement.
{"formula": "V2Se9", "space_group": "C2/c", "property": "refractive index and optical absorption", "method": {"name": "r²SCAN+rVV10 by independent particles, moved to HSE06's gap, without excitons, local fields, phonons or spin–orbit coupling", "program": "dft", "known_error": "We have no test on magnets, and in our tests on 54 other crystals with direct gaps over 1.2 eV, it missed the refractive index measured below the gap by 3% on average."}, "notes": ["In a magnet one shift for all transitions is crude, and those within an ion's own shell, which colour many such crystals, are missing. Local fields would lower the index and the absorption most for light polarised perpendicular to its chains.", "HSE06 can open a false gap in a magnetic chalcogenide, pnictide or intermetallic compound of V, Cr, Fe, Co or Ni that is really a metal, or make a real gap far too wide: in one of our tests three times the measured one.", "The onsets share the error of HSE06's gap. In our tests on 44 magnetic insulators of 3d metals, HSE06 missed the measured gap, mostly an edge of absorption, by 0.7 eV on average, and was usually too wide.", "The remaining notes are on the crystal's structure and ground state.", "Without a U, the gap in r²SCAN+rVV10 of a compound with moments on an open d shell can be several times too narrow.", "r²SCAN+rVV10 can choose the wrong magnetic order, or give one to a crystal that really has none."], "caution": "Some of these results are doubtful; see the notes after them.", "values": {"refractive_index_at_long_wavelengths": 3.01, "electronic_permittivity": 9.06, "refractive_index_at_589_nm": 3.67, "refractive_index_at_589_nm_by_polarisation": {"along b": 3.16, "nearly perpendicular to the bc plane": 3.34, "at 7° from c": 4.4}, "birefringence_at_long_wavelengths": 0.535, "birefringence_at_589_nm": 1.238, "abbe_number": null, "onset_of_direct_absorption_at_1_per_μm_eV": 1.81, "onset_above_band_gap_eV": 0.18, "onset_of_direct_absorption_at_10_per_μm_eV": 2.25, "direct_absorption_at_589_nm_per_μm": 3.9, "efficiency_of_an_ideal_solar_cell_0.5_μm_thick_by_direct_absorption_percent": 23.4}, "structure": {"cell": {"a": 10.705, "b": 12.461, "c": 8.146, "beta": 94.73}, "sites": [["V", "8f", 0.126, 0.2328, 0.4117], ["Se", "4e", 0, 0.0852, 0.25], ["Se", "8f", 0.0599, 0.1512, 0.9609], ["Se", "8f", 0.1011, 0.3109, 0.1093], ["Se", "8f", 0.1658, 0.341, 0.676], ["Se", "8f", 0.2396, 0.4139, 0.4441]], "relaxed_in": "r²SCAN+rVV10", "starting_structure": "a guess, made by putting other elements into another crystal's structure, and relaxing or resizing it with learned potentials"}, "ground_state": {"method": "r²SCAN+rVV10", "program": "dft", "energy_above_hull_meV_per_atom": 0, "magnetic_order": "antiferromagnetic"}, "notes_on_the_results": {"notes": ["Every transition is moved up by 0.82 eV, which makes the least direct gap 1.75 eV, as in HSE06. The band gap in HSE06 is 1.63 eV, and without phonons nothing is absorbed between the two.", "The transition across r²SCAN+rVV10's least direct gap is weak: its Kane energy 2|p|²/m is 0.04 eV, as a mean over polarisations. That is summed over the 2 transitions within about 0.03 eV of the lowest. The first transition at that point whose mean Kane energy is 1 eV or more lies 0.57 eV higher.", "Some polarisation reaches 1 per μm at 1.76 eV, and at 1.92 eV all of them do, a spread of 0.16 eV. The first polarisation lies at 38° from a and the last along b, 90° apart.", "Up to 9 eV, the mean ε₂, smoothed, has a peak of 12 at 4.2 eV.", "Light of 589 nm lies above the direct gap, so the index there is the real part of a complex one, which we haven't tested and which can change fast with the wavelength. The mean index rises by 0.1109 from 656 to 486 nm, for an Abbe number of 24.2, which doesn't count, since the crystal absorbs at or near those wavelengths.", "Sunlight (AM1.5G) offers 24.6 mA/cm² above the band gap of 1.63 eV, of which a film 500 nm thick on a mirror, with no reflection at its front, absorbs 19.2 by direct transitions. With only the radiative loss of a perfect absorber with that gap, a film's efficiency would be 23.4%.", "The remaining notes are on the crystal's structure and ground state.", "The crystal's relaxation began in space group P-1 with 22 atoms in the primitive cell, and ended within 0.03 Å of the higher symmetry of space group C2/c."]}, "run_times": {"this_property": ["HSE06 single point with band energies (44 atoms, 4 k-points, bands at 3 k-points, spin-polarised): 2.6 min on 32 vCPUs (AMD EPYC).", "r²SCAN+rVV10 single point with independent-particle optics (44 atoms, 48 k-points, 237 empty bands, spin-polarised): 2.7 h on 32 vCPUs (AMD EPYC).", "r²SCAN+rVV10 single point with independent-particle optics (44 atoms, 48 k-points, 1 k-point for the optics, 105 empty bands, spin-polarised): 9.1 min on 16 vCPUs (AMD EPYC).", "Together these used 90 vCPU-hours."]}}